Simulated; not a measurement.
{"formula": "Ba2Sr2Y2Cu6O13", "space_group": "Fmm2", "property": "magnetic ground state among collinear orders", "method": {"name": "r²SCAN", "program": "dft", "known_error": "On insulators without a U in our tests, it told rightly whether a magnet has a net moment or is an antiferromagnet in 124 of 135, missed measured ordered moments by 0.4 μB on average, and gave an order to 9 of 22 that really have none. Its competing phases and elements may have used any of our builds. Put on one zero, their energies agreed within 0.13 meV per atom in nine of ten, but about one magnetic run in fifty ended in another state."}, "notes": ["The moments are spins alone, and a site's is that within a sphere whose radius is about 0.4 of its atom's shortest bond.", "A label such as Cu1 counts that element's sites, in the structure's order.", "r²SCAN binds monovalent Cu in oxides too weakly against divalent Cu and the metal, by about 0.1 eV for each Cu atom in our test against measurement. So it makes Cu₂O unstable against CuO and Cu, though the real one is stable."], "caution": "Some of these results are doubtful; see the notes after them.", "values": {"magnetic_order": "antiferromagnetic", "kind_of_order_is_decided_in_this_method": true, "net_moment_μB_per_formula_unit": 0.0, "site_moments_μB": {"Cu1": [0.16, -0.16], "Cu2": [0.51, -0.51], "Cu3": [0.49, -0.49]}, "list_of_orders": [{"order": "the ground state's order (spins opposed in all of the Cu2–Cu3 pairs at 3.25 Å, all of the Cu2–Cu2 pairs at 3.79 Å, all of the Cu3–Cu3 pairs at 3.79 Å, all of the Cu2–Cu2 pairs at 3.83 Å and none of the Cu2–Cu3 pairs at 8.38 Å)", "energy_meV_per_magnetic_atom": -63}, {"order": "spins opposed in all of the Cu2–Cu3 pairs at 3.25 Å, all of the Cu2–Cu2 pairs at 3.79 Å, all of the Cu3–Cu3 pairs at 3.79 Å, all of the Cu2–Cu2 pairs at 3.83 Å and all of the Cu2–Cu3 pairs at 8.38 Å", "energy_meV_per_magnetic_atom": -62}, {"order": "spins opposed in none of the Cu2–Cu3 pairs at 3.25 Å, all of the Cu2–Cu2 pairs at 3.79 Å, all of the Cu3–Cu3 pairs at 3.79 Å, all of the Cu2–Cu2 pairs at 3.83 Å and none of the Cu2–Cu3 pairs at 8.38 Å", "energy_meV_per_magnetic_atom": -54}, {"order": "parallel spins (0.1 μB on Cu)", "energy_meV_per_magnetic_atom": 0}]}, "structure": {"cell": {"a": 7.591, "b": 7.736, "c": 23.2}, "sites": [["Ba", "8d", 0.2429, 0, 0], ["Sr", "8d", 0.2438, 0, 0.193], ["Y", "8d", 0.2498, 0, 0.8425], ["Cu", "8c", 0, 0.2418, 0.0984], ["Cu", "8c", 0, 0.2483, 0.7717], ["Cu", "8c", 0, 0.249, 0.4116], ["O", "4a", 0, 0, 0.1063], ["O", "4a", 0, 0, 0.2771], ["O", "4a", 0, 0, 0.4032], ["O", "4a", 0, 0, 0.7827], ["O", "4a", 0, 0, 0.9062], ["O", "8b", 0.25, 0.25, 0.2803], ["O", "8b", 0.25, 0.25, 0.404], ["O", "8c", 0, 0.2181, 0.6747], ["O", "8c", 0, 0.2326, 0.5209]], "relaxed_in": "r²SCAN", "starting_structure": "a calculated one from the Materials Project"}, "ground_state": {"method": "r²SCAN", "program": "dft", "energy_above_hull_meV_per_atom": 27}, "notes_on_the_results": {"notes": ["By their coarse meshes of k-points, the list's energies can be several meV off.", "Spins are opposed in all of the Cu2–Cu3 pairs at 3.25 Å and in all of the Cu2–Cu2 pairs at 3.80 Å. The pairs that O bridges at over 140° are Cu–O–Cu at 3.74 to 3.89 Å (165 to 173°), all opposed; and Cu–O–Cu at 4.02 Å (164°), all parallel.", "This is the lowest state found from 45 collinear starts. The list's distances and energies, per magnetic atom, are from rougher runs with fewer k-points, on the structure relaxed from parallel spins. With the two compared states relaxed and with the full k-points, this state lies 66 meV per magnetic atom below the state without moments. The list leaves out further states, from −54 up. In the list, the states at −54 and 0 are metals. The atoms that count as magnetic here are 2/3 of the Cu.", "Without a U, the gap in r²SCAN of a compound with moments on an open d shell can be several times too narrow."]}}